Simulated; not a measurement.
{"formula": "Ca3PbO", "space_group": "Pm-3m", "property": "band gap", "method": {"name": "HSE06, without phonons or spin–orbit coupling, but for the values that name the coupling", "program": "dft"}, "notes": ["The change that spin–orbit coupling makes to the gap is from HSE06 made self-consistent with it.", "In our tests on 16 gaps under 4 eV, HSE06 with the coupling was 0.2 eV narrower than measured on average, and it can be 1 eV narrower in an ionic crystal."], "caution": "Some of these results are doubtful; see the notes after them.", "values": {"band_gap_eV": 0.41, "gap_type": "direct", "valence_top_at": "Γ", "conduction_bottom_at": "Γ", "least_direct_gap_eV": 0.41, "band_gap_with_spin_orbit_eV": 0.0}, "structure": {"cell": {"a": 4.837}, "sites": [["Ca", "3c", 0, 0.5, 0.5], ["Pb", "1a", 0, 0, 0], ["O", "1b", 0.5, 0.5, 0.5]], "relaxed_in": "r²SCAN", "starting_structure": "a measured one from the Crystallography Open Database"}, "ground_state": {"method": "r²SCAN", "program": "dft", "energy_above_hull_meV_per_atom": 0, "band_gap_eV": 0.19, "band_gap_with_spin_orbit_eV": 0.0, "magnetic_order": "none"}, "notes_on_the_results": {"notes": ["With the coupling, any gap is under 0.05 eV."], "on_the_method": {"known_error": "In our tests on 27 semiconductors to which it gave under 1 eV, HSE06 missed the measured gap by 0.2 eV on average."}}, "run_times": {"this_property": ["HSE06 single point (5 atoms, 128 k-points): 9 s on 16 vCPUs (AMD EPYC).", "HSE06 single point with band energies (5 atoms, 128 k-points, bands at 2 k-points): 13 s on 16 vCPUs (AMD EPYC).", "HSE06+SOC single point with band energies (5 atoms, 128 k-points, bands at 1 k-point): 71 s on 16 vCPUs (AMD EPYC).", "Together these used 25 vCPU-minutes."]}}